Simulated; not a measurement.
{"formula": "ScZrNi2", "space_group": "Amm2", "property": "optical response and colour of a metal", "method": {"name": "r²SCAN", "program": "dft", "known_error": "In our tests on 21 metals, its reflectance near 633 nm missed the measured one by 4 percentage points in the median, but by 19 to 28 in copper, TiN and AuAl₂, and in an earlier test by 38 in VN."}, "notes": ["The spectrum is that of independent particles, without local fields or spin–orbit coupling. The free electrons' damping isn't calculated, but taken as 0.1 eV. The transitions between bands are smeared by 0.1 eV, and their lifetimes, which would smooth peaks and dips, are left out.", "A reflectance is a flat surface's at normal incidence, and the colour is that of its mirror reflection in daylight. They and ε are means over polarisations. The film is free-standing and has that mean ε, and the sunlight is AM1.5G. The sphere is far smaller than the wavelength, and a value for a range is a mean over photon energy.", "The lowest plasmon is taken as the first energy at which ε₁ rises through zero with an ε₂ under 2, or under 5 if that zero is sharp. The strongest peak of energy loss can lie far higher. Over 8 eV ε₁ often grazes zero, so the plasmon can be many eV wide, and another zero could have counted. Its energy hasn't been tested against measurement."], "values": {"unscreened_plasma_energy_of_free_electrons_eV": 3.91, "least_unscreened_plasma_energy_over_polarisations_eV": 3.3, "polarisation_of_plasmon_and_onset": "along a", "lowest_plasmon_eV": 15.08, "interband_onset_eV": null, "reflectance_percent": {"450 nm": 53, "550 nm": 55, "633 nm": 57, "650 nm": 57}, "permittivity_at_633_nm": {"ε1": -1.3, "ε2": 23}, "interband_ε2": {"0.5 eV": 81, "0.75 eV": 55, "1 eV": 32, "1.25 eV": 24, "1.5 eV": 23, "2 eV": 22, "3 eV": 15, "5 eV": 8.8}, "plasmonic_quality_−ε1/ε2_at_633_nm": 0.06, "colour_CIELAB": {"L*": 79, "a*": 1, "b*": 2, "C*": 2}, "sunlight_absorbed_by_an_opaque_piece_percent": 41, "daylight_through_a_10_nm_film_percent": 22, "width_of_hyperbolic_range_eV": 0.0, "absorption_of_a_small_sphere_in_water_um2_per_um3": {"400 to 700 nm": 15, "700 to 1350 nm": 5.4}, "mean_interband_ε2_from_800_to_2500_nm": 40}, "structure": {"cell": {"a": 4.174, "b": 3.314, "c": 9.481}, "sites": [["Sc", "2a", 0, 0, 0], ["Zr", "2b", 0.5, 0, 0.279], ["Ni", "2a", 0, 0, 0.7202], ["Ni", "2b", 0.5, 0, 0.5606]], "relaxed_in": "r²SCAN", "starting_structure": "a calculated one from the Alexandria database"}, "ground_state": {"method": "r²SCAN", "program": "dft", "energy_above_hull_meV_per_atom": 15, "magnetic_order": "none"}, "notes_on_the_results": {"notes": ["The free electrons' plasma energy is 3.91 eV (4.3 along a, 4.1 along b and 3.3 along c). The plasmon is given for light polarised along a, where the crystal conducts best. That polarisation's ε₁ first rises through zero at 1.42 eV, but with an ε₂ of 18 that is too damped to count as a plasmon. The lowest zero that is sharp, or has little loss, is the plasmon at 15.08 eV.", "For light polarised along a, the ε₂ of the transitions between bands is already over 1 at 0.3 eV, the lowest energy that is looked at, so no onset is given. A clear window, in which it stays under 1 just above the plasmon, is looked for only where the plasmon lies under 5 eV.", "At 633 nm, by axis, ε is 1.7 + 19i along a, −5.5 + 22i along b and −0.04 + 27i along c. Depending on the polarisation, it reflects 51% along a, 60% along b and 59% along c, a contrast of 9 points.", "The absorption of a small sphere of it in water has no strong, clear peak between 0.5 and 5 eV, but rises to 58 μm² per μm³ by 5 eV. The sphere's plasmon needs ε₁ near −3.5 and a small ε₂.", "From 1.22 eV to 2.22 eV, ε₁ is negative for one polarisation and positive for another, and that is the widest of several such stretches. But to count as hyperbolic it has to be larger in size than ε₂ in both, and no such range is 0.05 eV wide. Within that stretch it comes nearest at 1.36 eV, where ε is −1.8 + 18i along a, −6.2 + 28i along b and 5.3 + 24i along c."]}, "run_times": {"this_property": ["r²SCAN single point with independent-particle optics (4 atoms, 900 k-points, 450-point k-mesh for the optics, 72 bands, k·p interpolation between the k-points): 48 s on 4 vCPUs (AMD EPYC)."]}}